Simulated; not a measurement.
{"formula": "NbRhPtZn", "space_group": "I-4m2", "property": "relaxed structure and formation energy", "method": {"name": "r²SCAN", "program": "dft", "known_error": "On alloys and other crystals with few anions or none in our tests, it missed measured formation enthalpies by 0.05 eV per atom and volumes by 1.5% on average. Its competing phases and elements may have used any of our builds. Put on one zero, their energies agreed within 0.13 meV per atom in nine of ten, but about one magnetic run in fifty ended in another state."}, "notes": ["A learned potential took the relaxation's first steps, and DFT finished it. No distortion of lower symmetry was looked for, except any that an order of spins or orbitals brings, so the crystal may be unstable against one.", "The values with spin–orbit coupling rest on a further run, with no atom moved. All the others leave it out.", "The hull is built from a list of measured and predicted phases of these elements, in the same method. Most of those were relaxed by a learned potential and then loosely by DFT, which in a few left the potential's cell as it was.", "In our tests the cohesive energies of 22 transition metals missed by 0.4 eV per atom on average, and a compound carries its elements' errors in proportion.", "The states at the Fermi level are averaged over about 0.1 eV.", "The formation energy is relative to bcc Nb, fcc Rh, fcc Pt and hcp Zn.", "Our list of phases has no other structure of this formula, so none was compared."], "values": {"formation_energy_eV_per_atom": -0.637, "energy_above_hull_meV_per_atom": 15, "cohesive_energy_eV_per_atom": 5.39, "band_gap_eV": 0.0, "states_at_fermi_level_per_eV_per_atom": 0.35, "unenhanced_sommerfeld_coefficient_mJ_per_K2_per_mol_of_atoms": 0.82, "density_g_per_cm3": 12.72, "volume_Å3_per_atom": 14.89, "magnetic_order": "none", "formation_energy_with_spin_orbit_eV_per_atom": -0.631, "band_gap_with_spin_orbit_eV": 0.0, "states_at_fermi_level_with_spin_orbit_per_eV_per_atom": 0.33, "dimensions_of_bonding": 3, "is_polar": false, "nearest_neighbours_Å": {"Nb–Pt": 2.74, "Nb–Rh": 2.74, "Rh–Zn": 2.74}, "neighbours": {"Nb": "4 Rh at 2.74 Å, 4 Pt at 2.74 Å and 4 Zn at 2.81 Å [cuboctahedron]", "Rh": "4 Nb at 2.74 Å, 4 Zn at 2.74 Å and 4 Pt at 2.81 Å [cuboctahedron]", "Pt": "4 Nb at 2.74 Å, 4 Zn at 2.74 Å and 4 Rh at 2.81 Å [cuboctahedron]", "Zn": "4 Rh at 2.74 Å, 4 Pt at 2.74 Å and 4 Nb at 2.81 Å [cuboctahedron]"}, "shortest_distances_of_other_pairs_Å": {"Nb–Nb": 3.98, "Rh–Rh": 3.98, "Pt–Pt": 3.98, "Zn–Zn": 3.98}, "lowest_mixture_of_other_formulas": [{"formula": "NbRh4Zn3", "space_group": "P4/mmm", "share_of_atoms": 0.5, "formation_energy_eV_per_atom": -0.595, "structure_is_from": "Alexandria"}, {"formula": "NbPt", "space_group": "P4/mmm", "share_of_atoms": 0.25, "formation_energy_eV_per_atom": -0.71, "structure_is_by_analogy": true}, {"formula": "NbPt2Zn", "space_group": "P4/mmm", "share_of_atoms": 0.25, "formation_energy_eV_per_atom": -0.706, "structure_is_from": "OQMD"}], "energy_above_that_mixture_meV_per_atom": 15}, "structure": {"cell": {"a": 3.98, "c": 7.524}, "sites": [["Nb", "2a", 0, 0, 0], ["Rh", "2c", 0, 0.5, 0.25], ["Pt", "2d", 0, 0.5, 0.75], ["Zn", "2b", 0, 0, 0.5]], "relaxed_in": "r²SCAN", "before_relaxation": {"source": "a calculated one from the Alexandria database", "space_group": "I-4m2", "cell": {"a": 4.014, "c": 7.599}, "sites": [["Nb", "2a", 0, 0, 0], ["Rh", "2c", 0, 0.5, 0.25], ["Pt", "2d", 0, 0.5, 0.75], ["Zn", "2b", 0, 0, 0.5]]}}, "notes_on_the_results": {"notes": ["No lower state came from starting with parallel or opposed spins."]}, "run_times": {"relaxation_and_ground_state": ["The learned potential PET-MAD, first guess at the structure, which DFT may not use (4 atoms): 25 s on 4 vCPUs (Intel Xeon).", "r²SCAN single point, 8 runs: from 9 s (4 atoms, 600 k-points, light settings) to 44 s (8 atoms, 300 k-points, spin-polarised, light settings) on 4 vCPUs (Intel Xeon), summing to 2.8 min.", "r²SCAN relaxation (4 atoms, 600 k-points, 5 steps): 23 s on 4 vCPUs (Intel Xeon).", "r²SCAN relaxation (4 atoms, 3,456 k-points, 4 steps): 17 s on 16 vCPUs (Intel Xeon).", "r²SCAN single point with band energies (4 atoms, 800 k-points, bands at 301 k-points): 24 s on 4 vCPUs (Intel Xeon).", "r²SCAN single point with density of states (4 atoms, 15×15×15 k-mesh): 33 s on 4 vCPUs (Intel Xeon).", "r²SCAN+SOC single point with density of states (4 atoms, 15×15×15 k-mesh): 41 s on 16 vCPUs (Intel Xeon).", "Together these used 34 vCPU-minutes."]}}